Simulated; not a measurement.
{"formula": "Ba2SrTeO6", "space_group": "R-3", "property": "point defect", "of": {"defect": "K on Ba's site"}, "method": {"name": "HSE06 supercell at one k-point, with the atoms held where r²SCAN left them after a search in PBEsol, and corrected for its size", "program": "VASP 6.6.1, with our DFT code for the band gap and the permittivities, and pydefect 0.10.1 for the correction", "known_error": "Only two deep acceptors' levels were checked, which were 0.06 and 0.13 eV deeper than measured; it binds localised holes less deeply than our study in r²SCAN, by up to 2 eV in the widest gaps."}, "notes": ["Charges from +1 to −1 were calculated, in a supercell of 60 atoms whose images lie 10.4 Å apart. There, at one mean-value k-point, away from Γ, VASP relaxed nine defect structures with PBEsol, and then, with r²SCAN, the best at each charge that the defect held. A relaxation stops, often at its first step in the second functional, once it is predicted to gain under 4 meV more in the first or 8 meV in the second, and that gain is counted. One that runs out of steps may have up to 50 meV left. The size correction (after Kumagai and Oba) uses a static permittivity of 15.0 to 19.5 by axis.", "VASP then ran HSE06 on three of the defect's structures and on the perfect cell, with the atoms held. Those are the states that were stable in r²SCAN or might become so, and the hybrid hasn't tested any other charge. The valence-band top is the perfect cell's highest level, moved by r²SCAN's step from its k-point to the true top, and the gap of 5.3 eV is HSE06's by our DFT code. These values leave out spin–orbit coupling, which hardly changes the ground state's gap.", "This K has no valence electron left to give once the defect's charge is −1, so at +1 the further holes are on the host's atoms. Only the nearest neighbours are listed, so longer bonds may be left out.", "The remaining notes are on the crystal's structure and ground state.", "The gap in r²SCAN is typically 20 to 30% too narrow, by our tests."], "caution": "Some of these results are doubtful; see the notes after them.", "values": {"host_band_gap_eV": 5.28, "stable_charges": null, "transition_levels": [{"charges": "+1/0", "above_valence_band_eV": null, "below_conduction_band_eV": null}, {"charges": "0/-1", "above_valence_band_eV": null, "below_conduction_band_eV": null}]}, "structure": {"cell": {"a": 6.113, "c": 14.745}, "sites": [["Ba", "6c", 0, 0, 0.2516], ["Sr", "3a", 0, 0, 0], ["Te", "3b", 0, 0, 0.5], ["O", "18f", 0.0399, 0.4721, 0.2422]], "relaxed_in": "r²SCAN", "starting_structure": "a calculated one from the Materials Project"}, "ground_state": {"method": "r²SCAN", "program": "our DFT code", "energy_above_hull_meV_per_atom": 0, "magnetic_order": "none"}, "notes_on_the_results": {"notes": ["As the Fermi level rises through the gap, the defect's charge seems to go from +1 to 0, then −1. (+1/0) isn't settled: at a charge of 0, the study in r²SCAN, with self-interaction taken out, traps its hole, and the hybrid binds it less than that study does, and by under 0.6 eV if at all, on a structure from that study. The charge of +1 may not be stable at all, since the state at a charge of 0 may lie lower. (0/−1) isn't settled: at a charge of 0, the study in r²SCAN, with self-interaction taken out, traps its hole, and the hybrid binds it less than that study does, and by under 0.6 eV if at all, on a structure from that study. Whatever that state's energy, the charges +1 and −1 cross 0.56 eV above the valence-band top and 4.72 eV below the conduction-band bottom, so the acceptor level is at least that deep.", "Counting from the valence-band top, the study from r²SCAN's energies, in the same gap, has (0/−1) at 1.03 eV. That study's energy at a charge of 0 isn't plain r²SCAN's, whose self-interaction tends to spread a carrier. The trapped hole's energy is taken from its orbital, as calculated in the same structure without that carrier.", "At a charge of −1, it has 12 O at 2.89 to 3.37 Å, where Ba had 12 O at 2.78 to 3.36 Å. At a charge of +1, it has 11 O at 2.72 to 3.36 Å, where Ba had 12 O at 2.78 to 3.36 Å (of which 1 O is now 3.62 Å away), and lies 0.3 Å off the site, and one O atom has moved 0.8 Å towards the defect's site, and two O have formed a bond of 1.53 Å.", "With self-interaction taken out, the study in r²SCAN traps a hole 1.03 eV from the valence-band top, at a charge of 0. Methods can differ by half an eV or more on such a carrier, even on one structure.", "These further numbers aren't settled. A state at a charge of 0 isn't counted, since a carrier is bound less than in r²SCAN with its self-interaction taken out. If it is counted, then by HSE06's own states, at +1, 0 and −1, (+1/0) lies 0.52 eV above the valence-band top, and (0/−1) lies 0.60 eV above the valence-band top.", "No starting structure put a second hole into the first one's distortion, so a state with two may lie lower than any here, which would deepen its level or add one.", "HSE06 often makes so wide a gap too narrow, by a few tenths of an eV or, in the widest, by over 2 eV, so levels may lie further from one edge or both than is given, and one just inside the true gap may be missed."]}, "run_times": {"this_property": ["Our DFT code, r²SCAN single point (10 atoms, 4×4×4 k-mesh): 6 s on 4 vCPUs (AMD EPYC).", "Our DFT code, HSE06 single point with band energies (10 atoms, 3×3×3 k-mesh, bands at 4 k-points): 30 s on 16 vCPUs (AMD EPYC).", "Our DFT code, r²SCAN single point with band energies (10 atoms, 5×5×5 k-mesh, bands at 4 k-points): 7 s on 4 vCPUs (AMD EPYC).", "Our DFT code, r²SCAN DFPT Γ-point phonons, permittivity and Born charges with their ground state (10 atoms, 4×4×4 k-mesh, further k-points of its own for the field's response): 24 s on 16 vCPUs (AMD EPYC).", "pydefect, finite-size charge corrections, 19 runs: 2 to 3 s each on 4 vCPUs, summing to 43 s.", "Its runs, timed or not, include those on the perfect crystal, and the semilocal search for the defect's structures."]}}